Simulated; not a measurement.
{"formula": "Ag2MnSiSe4", "space_group": "I-42m", "property": "Bader charges", "method": {"name": "r²SCAN+rVV10, with Bader's analysis of the density", "program": "our DFT code", "known_error": "In our tests on over 100 crystals, our DFT code's and VASP's mean charges of an element differed by 0.01 e in the median, and by about 0.3 e at most, in perchlorates, where our DFT code's match a calculation with all the electrons."}, "notes": ["A Bader charge is not an oxidation state: in a salt it's usually smaller, and in an alloy it also counts how the atoms share the space.", "Our own script averages the atoms' charges, and gives any maximum of the density on a bond between two like atoms of a non-metal or metalloid to those atoms.", "The remaining notes are on the crystal's structure and ground state.", "Without a U, the gap in r²SCAN+rVV10 of a compound with moments on an open d shell can be several times too narrow.", "r²SCAN+rVV10 can choose the wrong magnetic order, or give one to a crystal that really has none."], "values": {"mean_charges_e": {"Ag": 0.33, "Mn": 1.14, "Si": 2.19, "Se": -1.0}, "mean_basin_volumes_Å3": {"Ag": 23.1, "Mn": 15.8, "Si": 8.8, "Se": 31.2}}, "structure": {"cell": {"a": 5.687, "c": 12.095}, "sites": [["Ag", "4d", 0, 0.5, 0.25], ["Mn", "2a", 0, 0, 0], ["Si", "2b", 0, 0, 0.5], ["Se", "8i", 0.2301, 0.2301, 0.3887]], "relaxed_in": "r²SCAN+rVV10", "starting_structure": "a calculated one from the Alexandria database"}, "ground_state": {"method": "r²SCAN+rVV10", "program": "our DFT code", "energy_above_hull_meV_per_atom": 43, "magnetic_order": "antiferromagnetic"}, "notes_on_the_results": {"notes": ["The remaining notes are on the crystal's structure and ground state.", "Another structure of this formula, one from the Materials Project in space group Pmn2_1, lies 17 meV per atom below the crystal."]}, "run_times": {"this_property": ["Our DFT code, r²SCAN+rVV10 single point with Bader charges (16 atoms, 128 k-points, spin-polarised): 61 s on 16 vCPUs (AMD EPYC)."]}}